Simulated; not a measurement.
{"formula": "Ho7Au2Te2", "space_group": "C2/m", "property": "Mössbauer parameters", "of": {"nucleus": "197Au"}, "method": {"name": "r²SCAN", "program": "our DFT code", "known_error": "Those of linear gold(I) were 11 to 38% too small, and those of square-planar gold(III) up to 1.9 mm/s off, most of all where the measured one is near zero. These runs use our DFT code's usual PAW data, as the ground state did."}, "notes": ["The hyperfine field rests on the calculated magnetic order, leaves out its orbital and dipolar parts, which can be as large, and isn't given as a value. It has hardly been tested at this nucleus, and may be several times off.", "Spin–orbit coupling is left out, which can move the gradients at and beside Au and Te. In our tests it moved some heavy elements' by next to nothing, and Bi's in Bi₂Se₃ by over half.", "The gradients are those of the magnetic state, whose order, uneven filling of the orbitals or slight distortion can give a site a gradient or an asymmetry that the structure's symmetry forbids.", "The line was fitted to shifts from −1.47 to +2.45 mm/s, so one outside that range may be further off.", "The remaining notes are on the crystal's structure and ground state.", "Ho is calculated as trivalent, with its 4f electrons held in the core, so their moment and levels are left out. Its PAW file is pslibrary's, regenerated with an added f projector that was set by agreement with VASP.", "The ground state's values with spin–orbit coupling are our DFT code's without it, plus the changes that VASP finds in r²SCAN, since our DFT code can't add it with our PAW files that hold 4f electrons in the core.", "r²SCAN can give a metal moments that are too large, or that the real one lacks, and can choose the wrong order."], "caution": "The crystal's structure or ground state is in some doubt; see the notes after the results.", "structure": {"cell": {"a": 18.055, "b": 4.002, "c": 17.096, "beta": 104.32}, "sites": [["Ho", "2a", 0, 0, 0], ["Ho", "2d", 0, 0.5, 0.5], ["Ho", "4i", 0.0004, 0, 0.3328], ["Ho", "4i", 0.1745, 0, 0.5288], ["Ho", "4i", 0.1899, 0, 0.3203], ["Ho", "4i", 0.2211, 0, 0.8068], ["Ho", "4i", 0.3378, 0, 0.0175], ["Ho", "4i", 0.4266, 0, 0.8293], ["Au", "4i", 0.1693, 0, 0.1126], ["Au", "4i", 0.3838, 0, 0.602], ["Te", "4i", 0.0665, 0, 0.8511], ["Te", "4i", 0.3653, 0, 0.3386]], "relaxed_in": "r²SCAN", "starting_structure": "a measured one from the Crystallography Open Database"}, "values": {"sites": {"Au1": {"isomer_shift_mm_per_s": null, "quadrupole_splitting_mm_per_s": 2.53, "Vzz_1e21_V_per_m2": 23.0, "asymmetry": 0.48, "Vzz_axis": "along b", "contact_hyperfine_field_T": null}, "Au2": {"isomer_shift_mm_per_s": null, "quadrupole_splitting_mm_per_s": 1.95, "Vzz_1e21_V_per_m2": 17.7, "asymmetry": 0.5, "Vzz_axis": "along b", "contact_hyperfine_field_T": null}}}, "ground_state": {"method": "r²SCAN", "program": "our DFT code", "energy_above_hull_meV_per_atom": null, "magnetic_order_without_4f_moments": "ferromagnetic", "kind_of_order_is_decided_in_this_method": false}, "notes_on_the_results": {"notes": ["The parameters are for atoms at rest. Velocities are for the γ ray of 77.3 keV. The splitting has the sign of eQVzz, for the ground level's tabulated quadrupole moment Q of +547 mb (Stone, IAEA, INDC(NDS)-0833, 2021). A site's number counts its element's sites in the structure's order.", "At Au1 the isomer shift comes out as +6.70 mm/s.", "At Au1 the calculation gives a contact hyperfine field of −0.8 T, counted as positive along the crystal's net spin moment.", "At Au2 the isomer shift comes out as +7.09 mm/s.", "At Au2 the calculation gives a contact hyperfine field of +15.3 T, counted as positive along the crystal's net spin moment.", "By Löwdin's projections in our DFT code, Au1's d orbitals hold 9.46 electrons, and dxy + dx²−y² − (dxz + dyz)/2 − dz² is +0.01, with z along the axis of Vzz; Au2's d orbitals hold 9.46 electrons, and dxy + dx²−y² − (dxz + dyz)/2 − dz² is +0.02, with z along the axis of Vzz. These counts move charge from anions to cations, so they compare only between sites with like neighbours, and to about 0.03 electron. A positive imbalance makes Vzz more positive, but uneven p orbitals, which aren't counted, often outweigh it.", "The isomer shift is against a source in Pt, from the density at the nucleus by a straight line that is fitted to the measured shifts of 12 sites. It misses those by nearly a fifth of their range, so the shift isn't given as a value. Any hyperfine field from the 4f moments of Ho is left out.", "The remaining notes are on the crystal's structure and ground state.", "The magnetic order is undecided, since the lowest states are too close to rank with confidence.", "We don't give the energy above the hull, which is in doubt."]}, "run_times": {"this_property": ["Our DFT code, r²SCAN single point with electric field gradients (22 atoms, 324 k-points, spin-polarised): 17 min on 16 vCPUs (Intel Xeon).", "Our DFT code, r²SCAN single point with electric field gradients on a coarser k-mesh as a check (22 atoms, 144 k-points, spin-polarised): 8.8 min on 16 vCPUs (Intel Xeon).", "Our DFT code, r²SCAN single point (22 atoms, 192 k-points, spin-polarised): 3.1 min on 16 vCPUs (AMD EPYC).", "Together these used 7.6 vCPU-hours."]}}